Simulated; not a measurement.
{"formula": "La2Pd4ZnP3", "space_group": "P-4m2", "property": "electric field gradients and quadrupole couplings", "method": {"name": "r²SCAN", "program": "dft", "known_error": "In our tests on 74 crystals, 83 quadrupole couplings of various elements lay typically 10% from the measured ones, and within 25% four times in five, though small ones can be far off."}, "notes": ["The gradients are for atoms at rest. Vzz is the tensor's principal value of largest size. A coupling is the size of eQVzz/h, for the isotope's tabulated quadrupole moment Q (Stone, IAEA, INDC(NDS)-0833, 2021). A site's number counts its element's sites in the structure's order."], "caution": "Some of these results are doubtful; see the notes after them.", "values": {"sites": {"La": {"Vzz_1e21_V_per_m2": -3.19, "asymmetry": 0.72, "Vzz_axis": "at right angles to c", "isotope": "139La", "quadrupole_coupling_size_MHz": 15.9, "highest_NQR_line_MHz": 3.22}, "Pd1": {"Vzz_1e21_V_per_m2": null}, "Pd2": {"Vzz_1e21_V_per_m2": null}, "Pd3": {"Vzz_1e21_V_per_m2": null}, "Zn": {"Vzz_1e21_V_per_m2": -0.34, "asymmetry": 0.0, "isotope": "67Zn", "quadrupole_coupling_size_MHz": 1.0, "highest_NQR_line_MHz": 0.3}, "P1": {"Vzz_1e21_V_per_m2": -3.24, "asymmetry": 0.0}, "P2": {"Vzz_1e21_V_per_m2": 1.92, "asymmetry": 0.97}}}, "structure": {"cell": {"a": 4.26, "c": 9.971}, "sites": [["La", "2g", 0, 0.5, 0.2441], ["Pd", "1a", 0, 0, 0], ["Pd", "1b", 0.5, 0.5, 0], ["Pd", "2g", 0, 0.5, 0.6251], ["Zn", "1c", 0.5, 0.5, 0.5], ["P", "1d", 0, 0, 0.5], ["P", "2g", 0, 0.5, 0.8654]], "relaxed_in": "r²SCAN", "starting_structure": "a calculated one from the Alexandria database"}, "ground_state": {"method": "r²SCAN", "program": "dft", "energy_above_hull_meV_per_atom": 91, "magnetic_order": "none"}, "notes_on_the_results": {"notes": ["In 10²¹ V/m², Vzz comes out as +2.28 (asymmetry 0.00) at Pd1, +0.97 (asymmetry 0.00) at Pd2 and +7.77 (asymmetry 0.46) at Pd3. That isn't given as a value, since it's what is left of large parts that cancel, on which our codes have disagreed.", "At Zn, P1 and P2, a coarser mesh of k-points may change the gradient by up to a quarter, or by 0.04 × 10²¹ V/m² where it is small.", "Where the asymmetry is near 1, Vzz's sign and axis say little."]}, "run_times": {"this_property": ["r²SCAN single point with electric field gradients (10 atoms, 2,250 k-points): 28 s on 16 vCPUs (AMD EPYC).", "r²SCAN single point with electric field gradients (10 atoms, 1,024 k-points): 50 s on 4 vCPUs (AMD EPYC).", "Together these used 11 vCPU-minutes."]}}